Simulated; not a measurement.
{"formula": "Mg4PtAu2", "space_group": "R-3m", "property": "plasma frequency and Fermi velocity", "method": {"name": "r²SCAN", "program": "The DFT code and BoltzTraP2 26.3.1", "known_error": "In our tests on 28 metals, its plasma frequencies missed the measured ones by 13% in the median and were mostly too high, most of all in the magnets Fe and FeSn, at 1.7 and 2.6 times the measured."}, "notes": ["BoltzTraP2 interpolated the bands from 1248 irreducible k-points. The sums over the Fermi surface are at 300 K, without spin–orbit coupling. The plasma frequency is Drude's, unscreened. All electrons are taken to have one mean free path λ, which isn't calculated. Correlations that make electrons heavier are left out."], "values": {"plasma_frequency_eV": 5.47, "rms_fermi_velocity_1e5_m_per_s": 8.49, "resistivity_times_mean_free_path_1e-16_ohm_m2": 14.8, "lowest_plasma_frequency_eV": 4.56, "highest_plasma_frequency_eV": 5.87, "resistivity_times_mean_free_path_along_best_axis_1e-16_ohm_m2": 13.2, "resistivity_times_mean_free_path_along_worst_axis_1e-16_ohm_m2": 19.3}, "structure": {"cell": {"a": 4.51, "c": 22.046}, "sites": [["Mg", "6c", 0, 0, 0.1264], ["Mg", "6c", 0, 0, 0.3757], ["Pt", "3a", 0, 0, 0], ["Au", "6c", 0, 0, 0.2508]], "relaxed_in": "r²SCAN", "starting_structure": "a calculated one from the Alexandria database"}, "ground_state": {"method": "r²SCAN", "program": "dft", "energy_above_hull_meV_per_atom": 2, "magnetic_order": "none"}, "notes_on_the_results": {"notes": ["The plasma frequency is 5.87 eV in the ab plane and 4.56 along c, with a root mean square of 5.47. On their own k-mesh, these sums have 0.29 states per eV and atom at the Fermi level.", "The resistivity times λ is 13.2 × 10⁻¹⁶ Ω m² in the ab plane and 19.3 along c, with a harmonic mean of 14.8."]}, "run_times": {"this_property": ["r²SCAN single point with band energies, 2 runs (7 atoms, 392 k-points): 13 s (bands at 58 k-points) and 20 s (bands at 169 k-points) on 4 vCPUs (AMD EPYC).", "r²SCAN single point with band energies, 5 runs (7 atoms, 392 k-points): from 8 s (bands at 396 k-points) to 15 s (bands at 1,248 k-points) on 16 vCPUs (AMD EPYC), summing to 56 s.", "BoltzTraP2, band interpolation and Boltzmann transport, 4 runs (7 atoms, 4 bands): from 9 s (169 irreducible k-points) to 19 s (1,248 irreducible k-points) on 4 vCPUs (Intel Xeon), summing to 49 s.", "Together these used 20 vCPU-minutes."]}}